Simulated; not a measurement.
{"formula": "NaPrTe2", "space_group": "Fd-3m", "property": "refractive index and optical absorption", "method": {"name": "r²SCAN+rVV10 by independent particles, moved to HSE06's gap, without excitons, local fields, phonons or spin–orbit coupling", "program": "our DFT code"}, "notes": ["If p, d or f levels of Te form a band edge, spin–orbit coupling mixes them, which can brighten a weak or forbidden transition, though not one that parity forbids. The 4f electrons of Pr are held in the core, so every transition from or to them is missing, and the real crystal can absorb light below these onsets.", "The onsets share the error of HSE06's gap. In our tests on six semiconductors with 4f electrons in the core, HSE06's gap was narrower than the measured one, mostly an edge of absorption, by 0.35 eV on average and by up to 0.6.", "The remaining notes are on the crystal's structure and ground state.", "Pr is calculated as trivalent, with its 4f electrons held in the core, so their moment and levels are left out. Its PAW file is pslibrary's, regenerated with an added f projector that was set by agreement with VASP.", "The gap in r²SCAN+rVV10 is typically 20 to 30% too narrow, by our tests.", "With spin–orbit coupling a gap in r²SCAN+rVV10 is usually too narrow, so it needn't be nearer the real one than the gap without.", "The ground state's values with spin–orbit coupling are our DFT code's without it, plus the changes that VASP finds in r²SCAN, since our DFT code can't add it with our PAW files that hold 4f electrons in the core."], "caution": "Some of these results are doubtful; see the notes after them.", "structure": {"origin_choice": 2, "cell": {"a": 12.869}, "sites": [["Na", "16c", 0, 0, 0], ["Pr", "16d", 0.5, 0.5, 0.5], ["Te", "32e", 0.2516, 0.2516, 0.2516]], "relaxed_in": "r²SCAN+rVV10", "starting_structure": "a measured one from the Crystallography Open Database"}, "values": {"refractive_index_at_long_wavelengths": 2.66, "electronic_permittivity": 7.08, "refractive_index_at_589_nm": 3.1, "abbe_number": null, "onset_of_direct_absorption_at_1_per_μm_eV": 2.3, "onset_above_band_gap_eV": 0.67, "onset_of_direct_absorption_at_10_per_μm_eV": 2.6, "direct_absorption_at_589_nm_per_μm": 0.65, "efficiency_of_an_ideal_solar_cell_0.5_μm_thick_by_direct_absorption_percent": 17.0}, "ground_state": {"method": "r²SCAN+rVV10", "program": "our DFT code", "energy_above_hull_meV_per_atom": 0, "magnetic_order_without_4f_moments": "none"}, "notes_on_the_results": {"notes": ["Every transition is moved up by 0.34 eV, which makes the least direct gap 1.63 eV, as in HSE06. That is also its band gap.", "The transition across r²SCAN+rVV10's least direct gap, at Γ, is weak: its Kane energy 2|p|²/m is 0.19 eV, as a mean over polarisations. Several states lie at each end, and the Kane energy is summed over those at one end. The first transition at that point whose mean Kane energy is 1 eV or more lies 0.91 eV higher.", "Direct absorption that is under 1 per μm, but can still matter in a thick piece, begins at the least direct gap of 1.63 eV.", "Up to 9 eV, the mean ε₂, smoothed, has peaks of 12 at 3.0 eV and 11 at 5.4 eV.", "Light of 589 nm lies above the direct gap, so the index there is the real part of a complex one, which we haven't tested and which can change fast with the wavelength. The index rises by 0.8339 from 656 to 486 nm, for an Abbe number of 2.5, which doesn't count, since the crystal absorbs at or near those wavelengths.", "Sunlight (AM1.5G) offers 24.7 mA/cm² above the band gap of 1.63 eV, of which a film 500 nm thick on a mirror, with no reflection at its front, absorbs 14.1. With only the radiative loss of a perfect absorber with that gap, a film's efficiency would be 17.0%.", "Spin–orbit coupling, which is left out, narrows the least direct gap by an estimated 0.29 eV, and may move the onsets by as much. The absorption at 589 nm could then be much stronger.", "The remaining notes are on the crystal's structure and ground state.", "An estimate puts this formula's other structure higher. It rests on a stored DFT result in VASP's r²SCAN, shifted by a fit to the scale of our DFT code's r²SCAN+rVV10. Only the shift depends on a structure that a learned potential relaxed.", "The ground state's band edges weren't searched for again with spin–orbit coupling, so its gap with that may be too wide."], "on_the_method": {"known_error": "We have no test with 4f electrons held in the core, and in our tests on 54 other crystals with direct gaps over 1.2 eV, it missed the refractive index measured below the gap by 3% on average."}}, "run_times": {"this_property": ["Our DFT code, HSE06 single point with band energies (16 atoms, 3×3×3 k-mesh, bands at 1 k-point): 51 s on 16 vCPUs (AMD EPYC).", "Our DFT code, r²SCAN+rVV10 single point with independent-particle optics, 2 runs (16 atoms, 3×3×3 k-mesh): 32 s (1 k-point for the optics, 47 empty bands) and 4.2 min (112 empty bands) on 4 vCPUs (Intel Xeon).", "Together these used 32 vCPU-minutes."]}}